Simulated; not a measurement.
{"series": "Loss of X from V(O)X3 as a radical, in the gas", "what_changes": "the ligand X", "about": "These values are gathered from the members' own records, and the series may have further members that aren't given here. A pair of members is compared in the methods that have both. The methods disagree on it if two put it in opposite orders, each by more than any stated margin, and it's otherwise too close to tell if one is within that margin. Signs are counted likewise. A percentage is null where the mean size is within the margin. Agreement between methods doesn't show that they're right.", "quantities": [{"quantity": "the reaction's enthalpy at 298 K, in kJ/mol", "methods_and_checks": ["Single points, in Gaussian bases, on PBE0-D3(BJ) structures, with shared vibrational and spin–orbit terms. CCSD(T) is in a triple-zeta basis, with MP2's correction to quadruple zeta. A member may never have been made. The check that follows covers only the members that are marked as within it. On 30 measured transition metals' bond enthalpies (nearly all to F, Cl or methyl, and none of them to Zr or Hf), ωB97M-V is off by a mean of 18 kJ/mol (4.8%), and passes the marks that were set beforehand."], "members": [{"member": "V(O)H3 (X = H)", "note": "CCSD(T) is unsure for V(O)H3, whose T1 diagnostic is 0.041. CCSD(T) is unsure for V(O)H2, whose T1 diagnostic is 0.045.", "ωB97M-V": 201.3, "PBE0-D3(BJ)": 193.8, "r²SCAN-D4": 223.8, "ωB97M(2)": 227.0, "CCSD(T)": 220.3}, {"member": "V(O)Me3 (X = Me)", "note": "It's within the check.", "ωB97M-V": 229.9, "PBE0-D3(BJ)": 230.1, "r²SCAN-D4": 245.3, "ωB97M(2)": 260.2, "CCSD(T)": 247.9}, {"member": "V(O)Et3 (X = Et)", "note": "It's within the check.", "ωB97M-V": 186.3, "PBE0-D3(BJ)": 186.3, "r²SCAN-D4": 200.4, "ωB97M(2)": 217.1, "CCSD(T)": 204.5}, {"member": "VOF3 (X = F)", "note": "It's within the check.", "ωB97M-V": 463.1, "PBE0-D3(BJ)": 468.7, "r²SCAN-D4": 521.3, "ωB97M(2)": 497.6, "CCSD(T)": 479.1}, {"member": "VOCl3 (X = Cl)", "note": "It's within the check.", "ωB97M-V": 294.8, "PBE0-D3(BJ)": 313.5, "r²SCAN-D4": 357.8, "ωB97M(2)": 349.0, "CCSD(T)": 318.8}, {"member": "VOBr3 (X = Br)", "note": "It's within the check. ωB97M-V's reaction energy is 42 kJ/mol below CCSD(T)'s 280 (both electronic), so the main value is unsure.", "ωB97M-V": 219.9, "PBE0-D3(BJ)": 250.8, "r²SCAN-D4": 295.2, "ωB97M(2)": 298.3, "CCSD(T)": 261.6}, {"member": "VOI3 (X = I)", "note": "It's within the check. ωB97M-V's reaction energy is 52 kJ/mol below CCSD(T)'s 230 (both electronic), so the main value is unsure.", "ωB97M-V": 146.4, "PBE0-D3(BJ)": 183.7, "r²SCAN-D4": 221.5, "ωB97M(2)": 244.4, "CCSD(T)": 198.8}, {"member": "VO(NH2)3 (X = NH2, amido)", "ωB97M-V": 286.8, "PBE0-D3(BJ)": 291.9, "r²SCAN-D4": 315.3, "ωB97M(2)": 324.5, "CCSD(T)": 311.7}, {"member": "VO(NMe2)3 (X = NMe2, dimethylamido)", "note": "ωB97M-V's reaction energy is 39 kJ/mol below CCSD(T)'s 310 (both electronic), so the main value is unsure.", "ωB97M-V": 259.4, "PBE0-D3(BJ)": 263.8, "r²SCAN-D4": 283.5, "ωB97M(2)": 308.1, "CCSD(T)": 298.5}, {"member": "VO(NEtMe)3 (X = NEtMe, ethylmethylamido)", "note": "ωB97M-V's reaction energy is 41 kJ/mol below CCSD(T)'s 317 (both electronic), so the main value is unsure.", "ωB97M-V": 263.9, "PBE0-D3(BJ)": 268.2, "r²SCAN-D4": 285.0, "ωB97M(2)": 312.6, "CCSD(T)": 304.8}, {"member": "VO(NEt2)3 (X = NEt2, diethylamido)", "ωB97M-V": 267.4, "PBE0-D3(BJ)": 270.0, "r²SCAN-D4": 286.6, "ωB97M(2)": 316.1}, {"member": "VO(OH)3 (X = OH, hydroxo)", "note": "ωB97M-V's reaction energy is 26 kJ/mol below CCSD(T)'s 413 (both electronic), so the main value is unsure.", "ωB97M-V": 375.7, "PBE0-D3(BJ)": 382.0, "r²SCAN-D4": 420.3, "ωB97M(2)": 413.1, "CCSD(T)": 401.4}, {"member": "VO(OMe)3 (X = OMe, methoxo)", "note": "ωB97M-V's reaction energy is 39 kJ/mol below CCSD(T)'s 385 (both electronic), so the main value is unsure.", "ωB97M-V": 330.9, "PBE0-D3(BJ)": 334.7, "r²SCAN-D4": 369.2, "ωB97M(2)": 377.1, "CCSD(T)": 369.5}, {"member": "VO(OEt)3 (X = OEt, ethoxo)", "note": "ωB97M-V's reaction energy is 42 kJ/mol below CCSD(T)'s 388 (both electronic), so the main value is unsure.", "ωB97M-V": 330.7, "PBE0-D3(BJ)": 334.2, "r²SCAN-D4": 367.0, "ωB97M(2)": 378.1, "CCSD(T)": 372.3}, {"member": "VO(OiPr)3 (X = OiPr, isopropoxo)", "note": "ωB97M-V's reaction energy is 41 kJ/mol below CCSD(T)'s 397 (both electronic), so the main value is unsure.", "ωB97M-V": 344.9, "PBE0-D3(BJ)": 348.3, "r²SCAN-D4": 380.9, "ωB97M(2)": 390.8, "CCSD(T)": 385.6}, {"member": "VO(OtBu)3 (X = OtBu, tert-butoxo)", "note": "ωB97M-V's reaction energy is 41 kJ/mol below CCSD(T)'s 401 (both electronic), so the main value is unsure.", "ωB97M-V": 349.3, "PBE0-D3(BJ)": 351.8, "r²SCAN-D4": 384.0, "ωB97M(2)": 395.6, "CCSD(T)": 390.2}], "agreement": {"margin": 4.0, "all methods": {"on_each_member's_sign": {"agree": 16, "disagree": 0}, "on_each_pair's_order": {"agree": 109, "disagree": 6, "too_close_to_tell": 5}}, "PBE0-D3(BJ) against ωB97M-V": {"on_each_member's_sign": {"agree": 16, "disagree": 0}, "on_each_pair's_order": {"agree": 115, "disagree": 1, "too_close_to_tell": 4}, "mean_difference": 7.57, "mean_absolute_difference_as_percent_of_the_mean_size": 3.0, "mean_absolute_difference_in_changes_between_members_as_percent_of_their_mean_size": 12.1}, "r²SCAN-D4 against ωB97M-V": {"on_each_member's_sign": {"agree": 16, "disagree": 0}, "on_each_pair's_order": {"agree": 109, "disagree": 5, "too_close_to_tell": 6}, "mean_difference": 37.9, "mean_absolute_difference_as_percent_of_the_mean_size": 13.3, "mean_absolute_difference_in_changes_between_members_as_percent_of_their_mean_size": 24.8}, "ωB97M(2) against ωB97M-V": {"on_each_member's_sign": {"agree": 16, "disagree": 0}, "on_each_pair's_order": {"agree": 115, "disagree": 3, "too_close_to_tell": 2}, "mean_difference": 47.4, "mean_absolute_difference_as_percent_of_the_mean_size": 16.7, "mean_absolute_difference_in_changes_between_members_as_percent_of_their_mean_size": 20.0}, "CCSD(T) against ωB97M-V": {"on_each_member's_sign": {"agree": 15, "disagree": 0}, "on_each_pair's_order": {"agree": 103, "disagree": 1, "too_close_to_tell": 1}, "mean_difference": 32.1, "mean_absolute_difference_as_percent_of_the_mean_size": 11.2, "mean_absolute_difference_in_changes_between_members_as_percent_of_their_mean_size": 13.8}}}, {"quantity": "the length of the bond that breaks, in Å", "methods_and_checks": ["Relaxed in PBE0-D3(BJ), in the DFT code. On 33 measured gas-phase bond lengths, PBE0-D3(BJ) is off by a mean of 0.009 Å (0.5%), and passes the marks that were set beforehand."], "members": [{"member": "V(O)H3 (X = H)", "PBE0-D3(BJ)": 1.628}, {"member": "V(O)Me3 (X = Me)", "PBE0-D3(BJ)": 2.003}, {"member": "V(O)Et3 (X = Et)", "PBE0-D3(BJ)": 2.013}, {"member": "VOF3 (X = F)", "PBE0-D3(BJ)": 1.713}, {"member": "VOCl3 (X = Cl)", "PBE0-D3(BJ)": 2.128}, {"member": "VOBr3 (X = Br)", "PBE0-D3(BJ)": 2.276}, {"member": "VOI3 (X = I)", "PBE0-D3(BJ)": 2.491}, {"member": "VO(NH2)3 (X = NH2, amido)", "PBE0-D3(BJ)": 1.84}, {"member": "VO(NMe2)3 (X = NMe2, dimethylamido)", "PBE0-D3(BJ)": 1.847}, {"member": "VO(NEtMe)3 (X = NEtMe, ethylmethylamido)", "PBE0-D3(BJ)": 1.847}, {"member": "VO(NEt2)3 (X = NEt2, diethylamido)", "PBE0-D3(BJ)": 1.852}, {"member": "VO(OH)3 (X = OH, hydroxo)", "PBE0-D3(BJ)": 1.764}, {"member": "VO(OMe)3 (X = OMe, methoxo)", "PBE0-D3(BJ)": 1.755}, {"member": "VO(OEt)3 (X = OEt, ethoxo)", "PBE0-D3(BJ)": 1.756}, {"member": "VO(OiPr)3 (X = OiPr, isopropoxo)", "PBE0-D3(BJ)": 1.754}, {"member": "VO(OtBu)3 (X = OtBu, tert-butoxo)", "PBE0-D3(BJ)": 1.752}]}]}